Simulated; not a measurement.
{"step": "Si• + H₂ → Si–H + H", "site": "a dangling bond on Si, backed by two Si and one Ge", "place": "0.4 Å into the Si₀.₇₅Ge₀.₂₅ from interface 1, the upper (001) face of Si₀.₇₅Ge₀.₂₅ under SiO₂", "stack": "HfO₂/SiO₂ on Si₀.₇₅Ge₀.₂₅(001)", "series": ["a molecule that passivates one dangling bond and frees an H atom (at H104, a dangling bond on Si, backed by two Si and one Ge) in a stack of HfO₂/SiO₂ on Si₀.₇₅Ge₀.₂₅(001), by the molecule", "the step X• + H₂ → X–H + H (X is the site's own atom), at the dangling bonds in a stack of HfO₂/SiO₂ on Si₀.₇₅Ge₀.₂₅(001)", "X• + H₂ → X–H + H (X is the site's own atom), at the dangling bond that H104 leaves in a stack of HfO₂/SiO₂ on Si(001), and in stacks of the same bonding, by the channel's share of Ge"], "model": "The clean cell has 289 atoms and is 10.9 × 10.9 Å in the plane. It repeats 16 Å of Si₀.₇₅Ge₀.₂₅, 6 Å of amorphous SiO₂, 10 Å of amorphous HfO₂ and 6 Å of amorphous SiO₂, with no vacuum. The cell is a periodic stack of 16 Å of Si₀.₇₅Ge₀.₂₅(001), at Si's r²SCAN lattice in the plane, and 10 Å of amorphous HfO₂, of about 9.5 g/cm³, with 6 Å of amorphous SiO₂ between them on each side. The alloy is ordered, and its outermost plane on each face is all Si. The channel's two faces have 24 Si–O and 4 Si–H bonds, and 2 Si–Si between their own atoms. The film has just enough oxygen to close every shell. The learned potentials NEP89 and PET-MAD melted the film and cooled it over about 160 ps, with restraints that kept the faces' chosen bonds, the layers and a small dipole, and kept it from crystallising. It was chosen from several such quenches for a clean gap and a weak field in the channel, in r²SCAN, as HfO₂/SiO₂ on Si(001), whose elements were then changed. r²SCAN made and undid 12 defects in it, to let it settle, and relaxed its atoms and its period. A real interface has many local structures, and this is only one model.", "method": "Plane-wave PAW DFT in our DFT code, with waves that fade out about a cutoff of 510 eV and end at 561, the one k-point (¼, ¼, ¼) and 0.01 eV of Gaussian smearing. A model of springs sketched routes for this step, with its possible partners and the sides from which they meet. A learned potential followed those, and proposed 4 routes. The meta-GGA r²SCAN took a single point at each one's top, and relaxed the ends of each, with all atoms free in a fixed lattice. It ran a climbing-image nudged elastic band of five inner images on 3 of them, and the one with about the lowest top is given, with a preference for the named bonds and for low ends. The screened hybrid HSE06 then relaxed that route's ends and band again. The values in the double range-separated hybrid HISS and the long-range corrected hybrid LC-ωPBE are single points on HSE06's structures. The values in r²SCAN+rVV10 and the GGA RPBE are single points on r²SCAN's structures. The periodic images of each stage's fitted dipole are removed by this study's own model of layered dielectrics. Every functional's start, top and end were solved with a search for lower electronic states. This is one step at one site of one model, and another mechanism can be lower. The energies have no vibrations, tunnelling or temperature.", "known_errors": "Against 10 measured activation energies of H₂'s reaction with dangling bonds and of the H's loss, with zero-point terms, HSE06 was 0.35 eV off on average (16% of their size). That missed our marks, but beat predicting no change between like cases. The others' mean misses were: HISS 0.36 eV (17%), r²SCAN 0.39 eV (18%). At the Si and Ge of a channel, its barriers counted from H₂ in the gas were on average 0.33 eV too low (21%), and its energies to free an H atom 0.48 eV too high (18%). Some of the measured barriers count from H₂ dissolved in the oxide, which could move that first error by 0.1 eV (6%) either way. Those are all in Si, SiGe, SiC or SiO₂, and no other material's, passivant's or step's energy was checked. In 162 cases drawn at random, a wider search from another seed found a top over 0.1 eV lower in r²SCAN for 11, by up to 1.05 eV (65% of its barrier). In 124 cases, VASP's r²SCAN barrier on the same structures differed by 0.01 eV on average (0.9%). A site alone was relaxed once from the clean stack's structure, with no search for lower forms. ", "notes": ["In HSE06 and r²SCAN the H that is given off ends bonded to Hf140, and not as a free atom.", "In r²SCAN the top still has the end's bonds unstretched. They change between other images, where a top of their own wasn't climbed, and could be higher.", "The two paths differ in whether Hf140–O286 and Hf239–O286 change, so some of the functionals' spread may come from that.", "In HSE06, HISS, r²SCAN, r²SCAN+rVV10 and RPBE the end has a hole in the stack's own bands, or on atoms further from the site. Its energy then may depend on this thin cell, so no barrier or reaction energy uses it.", "In LC-ωPBE the end has spin or a change of bonds elsewhere in the stack. Its energy then depends on this thin cell, so no barrier or reaction energy uses it."], "conventions": "The reaction energy is the end's less the start's. Each is this route's own local minimum, with the reactants or the products side by side, and their lowest form can lie well under it. Atoms keep their numbers in the clean stack, but for added ones and the site's own H, which follow those, and z runs across the layers. Each near atom is given in one periodic image, so a bond may cross the cell's edge. An IAO charge is an atom's charge in our DFT code's intrinsic atomic orbitals.", "bonds_in_HSE06": {"broken": ["Hf140–O286", "H290–H291"], "formed": ["Si93–H290", "Hf239–O286"]}, "barrier_eV": {"HSE06": 1.36, "HISS": 1.33, "LC-ωPBE": 1.24, "r²SCAN": 1.4, "r²SCAN+rVV10": 1.4, "RPBE": 1.43}, "eV over the neutral dangling bond alone and H₂ in the gas": {"start": {"HSE06": -0.21, "HISS": -0.25, "LC-ωPBE": -0.19, "r²SCAN": -0.26, "r²SCAN+rVV10": -0.35, "RPBE": 0.0}, "top": {"HSE06": 1.16, "HISS": 1.08, "LC-ωPBE": 1.05, "r²SCAN": 1.14, "r²SCAN+rVV10": 1.04, "RPBE": 1.43}}, "eV over the neutral passivated site alone and a free H atom": {"start": {"HSE06": -1.27, "HISS": -1.25, "LC-ωPBE": -1.12, "r²SCAN": -1.46, "r²SCAN+rVV10": -1.53, "RPBE": -1.26}, "top": {"HSE06": 0.09, "HISS": 0.08, "LC-ωPBE": 0.12, "r²SCAN": -0.06, "r²SCAN+rVV10": -0.13, "RPBE": 0.17}}, "reaction_energy_between_the_separated_parts_eV": {"HSE06": 1.07, "HISS": 1.0, "LC-ωPBE": 0.93, "r²SCAN": 1.2, "r²SCAN+rVV10": 1.18, "RPBE": 1.26}, "agreement_of_the_functionals": {"spread_of_the_barrier": "0.19 eV, or 14% of HSE06's barrier"}, "paths": {"HSE06": {"distance_along_it_angstrom": [0.0, 1.35, 2.7, 5.43, 7.01, 9.1, 10.81], "uncorrected_energy_eV": [0.0, 0.04, 0.22, 0.31, 1.36, 1.19, -0.02], "lengths_angstrom": {"Si93–H290": [4.91, 4.07, 3.47, 2.99, 1.5, 1.49, 1.49], "Hf140–O286": [2.04, 2.03, 2.03, 2.03, 2.03, 2.03, 2.9], "Hf239–O286": [2.84, 2.86, 2.87, 2.84, 2.84, 2.84, 2.17], "H290–H291": [0.76, 0.76, 0.75, 0.74, 1.9, 3.2, 3.93]}}, "r²SCAN": {"distance_along_it_angstrom": [0.0, 1.61, 4.44, 5.62, 7.48, 9.2, 10.72], "uncorrected_energy_eV": [0.0, 0.12, 0.36, 0.33, 1.39, 0.27, -0.18], "lengths_angstrom": {"Si93–H290": [4.94, 3.79, 2.8, 3.05, 1.51, 1.49, 1.49], "H290–H291": [0.76, 0.75, 0.74, 0.74, 1.72, 3.4, 3.95]}}}, "hydrogen's_vibrations_in_r²SCAN": {"moving_atoms_with_all_others_held": ["H290", "H291"], "harmonic_modes_per_cm": {"start": [187, 229, 346, 534, 898, 4204], "top": ["322i", 115, 331, 492, 600, 1948], "end": [529, 586, 592, 696, 1740, 2148], "H₂ in the gas": [4437]}, "zero_point_energy_to_add_eV": {"barrier": {"H": -0.181, "D": -0.128}, "top_over_H₂_in_the_gas": {"H": -0.06, "D": -0.04}, "reverse_barrier": {"H": -0.174, "D": -0.123}, "reaction_energy": {"H": -0.007, "D": -0.005}}}, "rates": {"about": "Estimates as (kT/h) exp(−barrier/kT), with any zero-point term above, and with no entropy or tunnelling. They are for atoms that already lie as at that end, so the supply of a reactant isn't in them. A barrier under 0.15 eV has none, nor has a path with no top between its ends, or an end that is held or that lies over a dip. The isotope ratio is from the harmonic partition functions of the modes above. An error of 0.1 eV is a factor of 18 at 125 °C, and of 6 at 400 °C.", "forward at 125 °C": {"log10_per_second": {"HSE06": -2.0, "HISS": -1.6, "LC-ωPBE": -0.5, "r²SCAN": -2.5, "r²SCAN+rVV10": -2.5, "RPBE": -2.9}, "spread_in_decades": 2.4, "rate_over_that_with_D_for_every_moving_H": 5.3}, "forward at 400 °C": {"log10_per_second": {"HSE06": 4.3, "HISS": 4.5, "LC-ωPBE": 5.2, "r²SCAN": 4.0, "r²SCAN+rVV10": 4.0, "RPBE": 3.8}, "spread_in_decades": 1.4, "rate_over_that_with_D_for_every_moving_H": 2.9}}, "electrons_in_HSE06": {"gap of Si₀.₇₅Ge₀.₂₅, eV": 0.91, "start": {"iao_charges": {"H290": 0.04, "H291": 0.05, "Si93": -0.03}, "hirshfeld_spins": {"Si93": 0.59}, "localised orbitals over the valence edge of Si₀.₇₅Ge₀.₂₅": [{"eV": 0.9, "spin": "down", "filling": 0.0, "largest_shares": {"Si93": 0.4, "Si92": 0.06}}]}, "top": {"iao_charges": {"H290": -0.07, "H291": 0.0, "Si93": 0.1}, "hirshfeld_spins": {"H291": 0.77}}, "end": {"iao_charges": {"H290": -0.04, "H291": -0.29, "Si93": 0.1}, "hirshfeld_spins": {"Si27": 0.02, "Ge73": 0.02, "Ge17": 0.02, "Si70": 0.02}}}, "ends_in_HSE06": {"start": [{"atom": "H290", "bonds_angstrom": {"H291": 0.758}}, {"atom": "H291", "bonds_angstrom": {"H290": 0.758, "Hf140": 2.362}, "bond_angles_degrees": [83.2]}, {"atom": "Si93", "bonds_angstrom": {"Si82": 2.345, "Ge87": 2.401, "Si92": 2.422}, "bond_angles_degrees": [106.7, 109.3, 112.5]}], "end": [{"atom": "H290", "bonds_angstrom": {"Si93": 1.487}}, {"atom": "H291", "bonds_angstrom": {"Hf140": 1.824}}, {"atom": "Si93", "bonds_angstrom": {"H290": 1.487, "Si82": 2.362, "Ge87": 2.414, "Si92": 2.438}, "bond_angles_degrees": [105.2, 107.8, 109.7, 110.1, 111.4, 112.4]}]}, "near_atoms_in_HSE06_angstrom": {"start": {"H291": [0.37, -2.34, 0.65], "H290": [0.29, -3.06, 0.88], "O201": [1.95, -0.71, 1.54], "O214": [-2.75, -0.55, 0.22], "O289": [2.76, 1.59, 0.52], "Si93": [0.33, -0.43, -3.28], "O103": [-2.24, -2.16, -1.79], "Hf140": [1.25, -2.03, 2.81], "Si92": [-1.47, -2.06, -3.27], "O286": [0.69, -0.56, 4.12], "O173": [-0.57, -2.59, 3.52], "O105": [3.46, 2.26, -1.95], "Si160": [0.6, 4.7, -0.34], "Hf239": [-1.6, 1.1, 4.34], "Si82": [-0.43, 1.4, -4.53], "Ge87": [2.34, -1.3, -4.26], "O252": [3.1, -2.28, 3.58], "O242": [4.31, -3.07, 1.19], "O139": [1.63, -4.18, 3.06], "O169": [1.23, -5.28, 0.85], "Si135": [-1.71, -3.64, 3.96], "O106": [0.41, -5.41, -1.73], "Si84": [-0.48, -3.91, -4.41], "Si282": [1.65, 5.24, 2.37], "O143": [-1.47, -5.06, 3.24], "Ge74": [-1.77, 0.18, -6.1], "Ge79": [0.96, -2.62, -5.85]}, "top, those over 0.1 Å from the start": {"H291": [0.0, 0.0, 0.0], "H290": [0.56, 0.0, -1.81]}, "end, those over 0.1 Å from the start": {"H291": [0.75, -2.92, 0.82], "H290": [0.6, 0.01, -1.8], "O201": [1.86, -0.62, 1.62], "O289": [2.69, 1.66, 0.58], "Hf140": [1.18, -2.26, 2.46], "O286": [0.27, -0.15, 4.24], "O173": [-0.5, -2.49, 3.55], "O105": [3.53, 2.16, -1.94], "O252": [3.01, -2.35, 3.43], "O139": [1.6, -4.3, 3.05], "O169": [1.36, -5.53, 0.84], "Si282": [1.66, 5.1, 2.41], "O143": [-1.39, -4.99, 3.23]}}, "other_routes_in_r²SCAN": ["Its top lies 0.00 eV over the given one's, and in it Si82–Si93 also breaks.", "Its top lies 0.00 eV over the given one's."], "run_times": ["r²SCAN relaxation in our DFT code (289 atoms): 197 s on 16 vCPUs (AMD EPYC).", "r²SCAN single point with a search for lower states in our DFT code, 5 runs (288 to 290 atoms): 237 to 409 s each on 32 vCPUs (AMD EPYC).", "sketches of the reaction's routes from a model of springs: 3 s on 2 vCPUs (Intel Xeon).", "searches for saddles and their ends with a learned potential, and not DFT (290 atoms): 68 s on one shared H100.", "r²SCAN single point in our DFT code, 4 runs (290 atoms): 112 to 135 s each on 32 vCPUs (AMD EPYC, Intel Xeon).", "r²SCAN relaxation of a reaction's end in our DFT code, 10 runs (288 to 290 atoms): 189 to 1,163 s each on 32 vCPUs (AMD EPYC, Intel Xeon).", "r²SCAN elastic band in our DFT code, 3 runs (290 atoms): 4,913 to 5,257 s each on 32 vCPUs (AMD EPYC, Intel Xeon).", "HSE06 relaxation in our DFT code (289 atoms): 642 s on 32 vCPUs (AMD EPYC).", "HSE06 single point with a search for lower states in our DFT code, 5 runs (288 to 290 atoms): 65 to 87 s each on one H200.", "HSE06 relaxation of a reaction's end in our DFT code, 3 runs (288 to 290 atoms): 34 to 44 s each on one H200.", "HSE06 elastic band in our DFT code (290 atoms): 955 s on one H200.", "HISS single point with a search for lower states in our DFT code, 4 runs (288 to 290 atoms): 80 to 103 s each on one H200.", "HISS single point with a search for lower states in our DFT code (289 atoms): 105 s on one H100.", "RPBE single point with a search for lower states in our DFT code, 5 runs (288 to 290 atoms): 91 to 592 s each on 32 vCPUs (AMD EPYC, Intel Xeon).", "r²SCAN+rVV10 single point with a search for lower states in our DFT code, 5 runs (288 to 290 atoms): 119 to 539 s each on 32 vCPUs (AMD EPYC, Intel Xeon).", "LC-ωPBE single point with a search for lower states in our DFT code, 5 runs (288 to 290 atoms): 134 to 298 s each on one H200.", "r²SCAN displacements of hydrogen in our DFT code, 3 runs (290 atoms): 710 to 954 s each on 32 vCPUs (AMD EPYC, Intel Xeon)."]}